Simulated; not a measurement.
{"property": "capture of carriers at a defect's level", "host": "silicon", "formula": "Si", "space_group": "Fd-3m", "defect": "an interstitial As", "symbol": "As_i", "level": "(+1/0)", "series": ["Capture at the levels of As_i in silicon", "Capture at the (+1/0) level of As_i in silicon, alone and with a neighbouring defect", "Capture at the (+1/0) level of interstitials in silicon", "Capture at the (+1/0) level of interstitial As, in several hosts"], "method": "Every value is calculated by DFT, and not measured, in our plane-wave PAW DFT code. Each is under its method's name: the screened hybrid HSE06; DD-r²SCAN, which is r²SCAN with a share of 1/ε∞ = 0.089 of unscreened exact exchange; the middle-range hybrid HISS; or plain r²SCAN, whose gap is too narrow. The cell has 216 sites, on r²SCAN's lattice, with a shifted 2×2×2 k-mesh and smooth cutoffs centred on 300 eV (HSE06 and HISS) and 390 eV (DD-r²SCAN and r²SCAN). Each charge's start came from a search of many sites, shapes and spins in r²SCAN and HSE06. HSE06 relaxed those starts. To find two states that a downhill path joins, one charge's structure is then given the other charge and relaxed. Each method relaxed both states at those spins, and followed each along the line through the minima, with closed shells kept unpolarised. Lower electronic states were searched for at both minima's structures, and not at the other points. The points take a looser SCF tolerance than the default, which moved a test's energy by under 0.2 meV. Where the carrier leaves its orbital on the defect, the difference of the two curves is extended as a straight line. Levels have Kumagai and Oba's correction (Phys. Rev. B 89, 195205), and count from that method's own band edges. Cross-sections follow Alkauskas, Yan and Van de Walle (Phys. Rev. B 90, 075202), on each method's anharmonic curves. All take HSE06's electron–phonon coupling with the bands within 26 meV of the edge, uncorrected for the cell's charge, and a point charge's Sommerfeld factor at HSE06's harmonic mean mass. That analysis is by our own code. There is no spin–orbit coupling, dispersion term, vibrational entropy or narrowing of the gap by vibrations.", "lab_check": {"result": "This kind missed most of the marks that were set before it was compared with measurements. Only its levels passed. The figures are HSE06's, mostly for Si, Ge and GaN, and no gate oxide or silicon nitride was checked.", "levels": "Passed in HSE06 and DD-r²SCAN, and missed in the other two. 55 of 57 were found, and missed by 0.13 eV on average (10% of the gap), and by up to 0.67. DD-r²SCAN's missed by 0.13, HISS's by 0.18 and r²SCAN's by 0.28. Differences within a host missed by 0.14 eV, which is 90% of their mean size, though those over 0.2 eV had the right sign in 93% of pairs. The only three in oxides (Ga₂O₃ and ZnO) were all about 0.4 eV too shallow (34 to 71% of their depth). HSE06's gaps of GaN and AlN are 8% too narrow, and the other hybrids' 5 to 16% too wide. Oxides' gaps may be further off.", "relaxation_energies": "Missed. 20 were too large by 0.17 eV on average (53% of the measured mean), as an offset and not a factor, and the other hybrids' were larger still. In GaN about 0.07 eV of that comes from how the measured ones are defined. Changes within a host were good to 28%, and those over 0.1 eV had the right sign in 96% of pairs. Ten phonon energies were 37% too low, largely as they leave out the ions beyond the cell.", "light": "Missed. All 16 energies were too low, by 0.45 eV on average (17%; DD-r²SCAN's missed by 12% and HISS's by 11%) and by up to 1.3 in ZnO, though changes over 0.2 eV within a host all had the right sign. Ten widths in GaN were within 11% on average, but their order was unreliable.", "cross_sections": "Missed badly. 30 of 44 got a value. The 16 that release under three times their relaxation energy were off by a median factor of 10, and by up to 10⁵. The other 14 were off by a median factor of about 6,000, and by up to 10¹⁰ or more, nearly all too low, as were all 7 at attractive centres.", "barriers": "Missed. The cross-sections' own had a value for only 11, which missed by 0.02 eV on average, or as much as their size. Of the 16 classical barriers on the curves, 8 were under 0.1 eV, and the rest were 0.12 to 2.3 eV. So a high barrier or a small cross-section here doesn't show that the real capture is slow."}, "known_error": "A random sample, of 69 levels of 25 defects, was repeated in HSE06 in a cell about twice as large, at one k-point. In gaps over 2 eV the levels moved by 0.3% of the gap on average, the relaxation energies by 1.5% of their mean and the barriers by 5% of theirs. In narrower gaps those were 1.3%, 7% and 27%, the last mostly in a few cases. Cross-sections typically moved under twofold, but at worst by over 10⁵ (in Ge). By the later, fuller set of those repeats, about one in nine distances between the minima, and one in seven Huang–Rhys factors, moved by 10% or more. Searching 26 crossings in all coordinates changed their barriers by about 20% of their mean, and lowered 5 by over 0.1 eV. In a small cell, VASP's HSE06 repeated 172 sums of the two relaxation energies to 0.3% of their mean in the wider gaps, and to 0.5% in the narrower. In one more it ended in another electronic state, and was 55% higher. A barrier that rests on an extended curve is rough. Searching 47 defects again, with three times the random moves, found a state that was over 0.1 eV lower at 5 of their 154 stable charges (3%), all in oxides.", "definitions": "Q is the mass-weighted distance along the straight line from the higher charge's minimum (x = 0) to the lower's (x = 1). A charge's relaxation energy is its energy at the other's structure above its own minimum. Its phonon energy is from the cell's curvature along Q about that minimum, and its Huang–Rhys factor counts the phonons in its relaxation. A barrier on the curves is the least classical energy at which the two states meet, with the carrier at its band's edge. Tunnelling or a crossing off the line can make a real activation energy far lower, and a repulsive centre's field adds to it. Marcus's is (released − λ)²/4λ, for the mean relaxation energy λ, where the two are within twofold. A capture is inverted if it releases more than the final charge's relaxation energy. Light's energies are vertical ones, between the level and that band's edge. They're given where they lie in the gap and both charges keep the carrier on the defect, and don't show that it glows. A width is at half height, for a Gaussian. It takes one vibration along the line for all those in the cell, and so is narrower than they would give wherever soft and stiff ones both take part. A cross-section is for direct capture by many phonons alone, into one final structure, and is the coefficient over √(3kT/m), with the density-of-states mass. It leaves out capture through excited or hydrogen-like states, other vibrations, Auger capture and light, so a real one can be far larger. The carrier is taken to be in its band, though many oxides trap holes by themselves. A host's atom between the sites, with an empty site beside it, has sometimes just swung aside by about 1 Å, with its bonds whole. A small v is a vacancy.", "notes_with_values_in_HSE06_unless_they_name_another_method": ["Some of these results are doubtful; see the notes after them."], "band_gap_eV": {"HSE06": 1.14, "DD-r²SCAN": 1.15, "HISS": 1.42, "r²SCAN": 0.77}, "level_above_valence_band_eV": {"HSE06": 0.39, "DD-r²SCAN": 0.29, "HISS": 0.46, "r²SCAN": 0.13}, "distance_between_the_minima_u½Å": {"HSE06": 6.93, "DD-r²SCAN": 7.15, "HISS": 7.53, "r²SCAN": 6.91}, "longest_move_of_an_atom_Å": {"HSE06": 0.65, "DD-r²SCAN": 0.67, "HISS": 0.69, "r²SCAN": 0.66}, "states": [{"charge": 1, "net_spin_μB": 0, "structure_in_HSE06": "One Si lies between the sites, with 6 Si at 2.33 to 2.80 Å and 1 As at 2.41 Å. One As lies between the sites, with 5 Si at 2.36 to 3.01 Å. A 4-fold site of Si is empty, 1.56 Å from the Si and 1.18 Å from the As. Those two atoms are 2.41 Å apart.", "relaxation_energy_eV": {"HSE06": 0.3, "DD-r²SCAN": 0.26, "HISS": 0.29, "r²SCAN": 0.24}, "phonon_energy_meV": {"HSE06": 14, "DD-r²SCAN": 13, "HISS": 13, "r²SCAN": 13}, "Huang_Rhys_factor": {"HSE06": 22.0, "DD-r²SCAN": 20.0, "HISS": 22.0, "r²SCAN": 19.0}}, {"charge": 0, "net_spin_μB": 1, "structure_in_HSE06": "One As lies between the sites, with 5 Si at 2.27 to 2.82 Å. Of the host's other atoms, these have drawn apart: Si–Si from 2.36 to 3.86 Å.", "relaxation_energy_eV": {"HSE06": 0.31, "DD-r²SCAN": 0.34, "HISS": 0.44, "r²SCAN": 0.28}, "phonon_energy_meV": {"HSE06": 13, "DD-r²SCAN": 14, "HISS": 15, "r²SCAN": 13}, "Huang_Rhys_factor": {"HSE06": 24.0, "DD-r²SCAN": 25.0, "HISS": 29.0, "r²SCAN": 22.0}}], "electron_capture": {"reaction": "As_i(+1) + e⁻ → As_i(0)", "centre": "attractive", "energy_released_eV": {"HSE06": 0.75, "DD-r²SCAN": 0.86, "HISS": 0.95, "r²SCAN": 0.65}, "barrier_on_the_curves_eV": {"HSE06": "not found, as too few points count", "DD-r²SCAN": "not found, as too few points count", "HISS": "not found, as too few points count", "r²SCAN": "not found, as too few points count"}, "Marcus's_barrier_eV": {"HSE06": 0.16, "DD-r²SCAN": 0.25, "HISS": 0.23, "r²SCAN": 0.14}, "emitted_light_eV": {"HSE06": 0.44, "DD-r²SCAN": 0.52, "HISS": 0.51, "r²SCAN": 0.36}, "its_width_at_0_K_eV": {"HSE06": 0.07, "DD-r²SCAN": 0.07, "HISS": 0.06, "r²SCAN": 0.07}, "absorbed_light_that_frees_the_carrier_eV": {"HSE06": 1.05, "DD-r²SCAN": 1.12, "HISS": 1.25}, "no_cross_section": "The curves give none."}, "hole_capture": {"reaction": "As_i(0) + h⁺ → As_i(+1)", "centre": "neutral", "energy_released_eV": {"HSE06": 0.39, "DD-r²SCAN": 0.29, "HISS": 0.46, "r²SCAN": 0.13}, "barrier_on_the_curves_eV": {"HSE06": 0.05, "DD-r²SCAN": 0.0, "HISS": 0.23, "r²SCAN": 0.04}, "Marcus's_barrier_eV": {"HSE06": 0.01, "DD-r²SCAN": 0.0, "HISS": 0.01, "r²SCAN": 0.02}, "emitted_light_eV": {"HSE06": 0.09, "HISS": 0.17}, "its_width_at_0_K_eV": {"HSE06": 0.07, "HISS": 0.07}, "absorbed_light_that_frees_the_carrier_eV": {"HSE06": 0.7, "DD-r²SCAN": 0.63, "HISS": 0.91, "r²SCAN": 0.41}, "direct_multiphonon_cross_section_at_300_K_cm²": {"HSE06": 7.2e-16, "DD-r²SCAN": 3.3e-15, "HISS": 1.5e-17, "r²SCAN": 2.7e-16}, "its_range_among_the_hybrids_in_decades": 2.3, "in_HSE06": {"coupling_eV_per_u½Å": 0.0018, "coupling_taken_at": "As_i(+1)", "Sommerfeld_factor_at_300_K": 1.0, "coefficient_at_300_K_cm³_per_s": 1.1e-08, "cross_section_cm²": {"150 K": 3.9e-16, "450 K": 8.7e-16}, "its_activation_energy_near_300_K_eV": 0.02}}, "agreement_between_methods": {"the_level_lies": {"in the gap's lower half": "HSE06, DD-r²SCAN, HISS and r²SCAN"}, "the_electron's_capture_is": {"inverted": "HSE06, DD-r²SCAN, HISS and r²SCAN"}, "the_hole's_capture_is": {"inverted": "HSE06, DD-r²SCAN and HISS", "not inverted": "r²SCAN"}, "range_of_λ_among_the_hybrids_as_percent_of_its_mean": 20}, "atoms_in_HSE06": {"orbital_that_takes_the_carrier": "By Löwdin's projections at x = 0.5 and one k-point, which can make like atoms differ, it has 30% on As1 (mostly p), 18% on Si1 (mostly p), 6% on Si6 (mostly p) and 6% on Si7 (mostly p), and 7% on the half of the atoms that is furthest from the defect.", "bonds_and_near_distances_that_change_most_Å_from_+1_to_0": ["Si4–As1 2.481 → 2.823", "Si5–As1 2.481 → 2.823", "Si9–As1 3.015 → 2.720", "Si1–Si4 2.659 → 2.368", "Si1–Si5 2.659 → 2.368", "Si1–As1 2.406 → 2.266"], "columns": "atom | place at x = 0, in Å from the defect's middle | move to x = 1, in Å | moments at x = 0 and 1, in μB", "nearest_atoms": ["Si1 | -0.89 0.89 0.30 | 0.40 -0.40 -0.32 | 0.00 0.07", "As1 | 0.81 -0.81 0.14 | 0.31 -0.31 -0.23 | 0.00 0.37", "Si2 | -1.44 1.44 -1.90 | 0.03 -0.03 0.00 | 0.00 0.01", "Si3 | 1.59 -1.59 -1.94 | 0.20 -0.20 -0.20 | 0.00 0.03", "Si4 | -1.35 -1.62 1.05 | -0.10 0.23 0.01 | 0.00 0.04", "Si5 | 1.61 1.35 1.05 | -0.23 0.10 0.01 | 0.00 0.04", "Si6 | -2.65 -0.03 2.26 | -0.12 -0.01 0.15 | 0.00 0.03", "Si7 | 0.03 2.65 2.26 | 0.01 0.12 0.15 | 0.00 0.03", "Si8 | -2.78 2.78 -0.51 | 0.07 -0.07 0.07 | 0.00 0.00", "Si9 | 2.90 -2.90 -0.47 | 0.12 -0.12 -0.05 | 0.00 0.03"]}, "curves_in_HSE06": {"columns": "x | Q in u½Å | the cell's energy in eV above its own minimum, of As_i(+1) | of As_i(0). Brackets mark a point that the curve leaves out, as one charge's electrons are changing their state there or before it, and a dash one that wasn't obtained.", "points": ["-1.16 | -8.07 | 2.593 | –", "-0.88 | -6.11 | 1.408 | (1.979)", "-0.61 | -4.23 | 0.619 | 1.146", "-0.42 | -2.89 | 0.264 | 0.743", "0.00 | 0.00 | 0.000 | 0.307", "0.17 | 1.16 | 0.025 | 0.236", "0.33 | 2.31 | 0.079 | 0.184", "0.50 | 3.47 | 0.136 | 0.132", "0.67 | 4.62 | 0.185 | 0.074", "0.83 | 5.78 | 0.233 | 0.023", "1.00 | 6.93 | 0.298 | 0.000", "1.43 | 9.94 | 0.714 | 0.253", "1.65 | 11.42 | 1.129 | 0.626", "1.92 | 13.33 | 1.945 | 1.422", "2.20 | 15.24 | (3.129) | 2.616"]}, "host_crystal": {"primitive_cell_Å": ["0.0000 2.7221 -2.7221", "-2.7221 -2.7221 0.0000", "0.0000 2.7221 2.7221"], "supercell_matrix": [[-3, -6, -3], [-3, 0, 3], [-3, 0, -3]], "nearest_image_Å": 16.3, "means_over_directions_in_HSE06": {"optical_permittivity": 11.22, "static_permittivity": 11.2}, "masses_of_one_band_and_valley_in_HSE06": {"electron": {"density_of_states": 0.32, "harmonic_mean": 0.26}, "hole": {"density_of_states": 0.57, "harmonic_mean": 0.22}}}, "notes_on_the_results": {"notes_with_values_in_HSE06_unless_they_name_another_method": ["In HSE06 and HISS the carrier moves to other atoms on the way to the conduction band, and the curves follow it. Its first orbital might give a lower barrier.", "In HSE06, DD-r²SCAN, HISS and r²SCAN an atom moves by over 0.6 Å, so one straight vibration describes the change only roughly."]}, "run_times": ["HSE06 relaxation and search for lower electronic states in our DFT code, 3 runs (217 atoms): 30 to 42 s each on one H200.", "HSE06 in our DFT code: both charges' relaxations, the points of both curves, and the searches for lower electronic states (217 atoms): 322 s on one H200.", "HSE06 relaxation of the perfect supercell, and band edges in the primitive cell, in our DFT code (216 atoms): 23 s on one H200.", "HSE06 electron–phonon couplings with the band edges in our DFT code (217 atoms): 222 s on one H200.", "DD-r²SCAN in our DFT code: both charges' relaxations, the points of both curves, and the searches for lower electronic states (217 atoms): 619 s on one H200.", "DD-r²SCAN relaxation of the perfect supercell, and band edges in the primitive cell, in our DFT code (216 atoms): 20 s on one H200.", "HISS in our DFT code: both charges' relaxations, the points of both curves, and the searches for lower electronic states (217 atoms): 325 s on one H200.", "HISS relaxation of the perfect supercell, and band edges in the primitive cell, in our DFT code (216 atoms): 29 s on one H100.", "r²SCAN in our DFT code: both charges' relaxations, the points of both curves, and the searches for lower electronic states (217 atoms): 2,520 s on 32 vCPUs (AMD EPYC).", "r²SCAN relaxation of the perfect supercell, and band edges in the primitive cell, in our DFT code (216 atoms): 44 s on 32 vCPUs (AMD EPYC)."]}